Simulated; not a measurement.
{"formula": "RbInMo2O8", "space_group": "Pnma", "property": "Bader charges", "method": {"name": "r²SCAN, with Bader's analysis of the density", "program": "our DFT code", "known_error": "In our tests on over 100 crystals, our DFT code's and VASP's mean charges of an element differed by 0.01 e in the median, and by about 0.3 e at most, in perchlorates, where our DFT code's match a calculation with all the electrons."}, "notes": ["Sites are numbered by element in the order of the structure's list, and are given only where an element's atoms differ by 0.05 e or more.", "A Bader charge is not an oxidation state: in a salt it's usually smaller, and in an alloy it also counts how the atoms share the space.", "Our own script averages the atoms' charges, and gives any maximum of the density on a bond between two like atoms of a non-metal or metalloid to those atoms.", "The remaining notes are on the crystal's structure and ground state.", "In a wide-gap oxide of Ti, V, Nb, Ta, Mo or W, the gap in r²SCAN is typically 0 to 15% below the measured edge of absorption, by our tests."], "structure": {"cell": {"a": 15.217, "b": 5.863, "c": 8.978}, "sites": [["Rb", "4c", 0.1236, 0.25, 0.0486], ["In", "4c", 0.3871, 0.25, 0.1889], ["Mo", "4c", 0.2163, 0.25, 0.4927], ["Mo", "4c", 0.4663, 0.25, 0.7871], ["O", "4c", 0.1348, 0.25, 0.3615], ["O", "4c", 0.3195, 0.25, 0.3968], ["O", "4c", 0.3651, 0.25, 0.7022], ["O", "4c", 0.4568, 0.25, 0.9828], ["O", "8d", 0.0266, 0.0068, 0.7788], ["O", "8d", 0.2028, 0.502, 0.602]], "relaxed_in": "r²SCAN", "starting_structure": "a measured one from the Crystallography Open Database"}, "values": {"mean_charges_e": {"Rb": 0.9, "In": 2.11, "Mo": 2.73, "O": -1.06}, "charges_of_unlike_sites_e": {"O1": -0.94, "O2": -1.1, "O3": -0.95, "O4": -1.06, "O5": -1.12, "O6": -1.1}, "mean_basin_volumes_Å3": {"Rb": 26.3, "In": 11.5, "Mo": 11.0, "O": 17.2}}, "ground_state": {"method": "r²SCAN", "program": "our DFT code", "energy_above_hull_meV_per_atom": 0, "magnetic_order": "none"}, "run_times": {"this_property": ["Our DFT code, r²SCAN single point with Bader charges (48 atoms, 60 k-points): 37 s on 16 vCPUs (AMD EPYC)."]}}